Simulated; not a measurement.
{"material": "amorphous SiO₂/largely crystalline HfO₂ with an oxide layer of 50% B and 50% Ca", "family": "dipole layers between amorphous silica and largely crystalline hafnia", "design": {"dopant": "Ca", "codopant": "B", "share": 50}, "added_cations_1e14_per_cm2": {"B": 3.63, "Ca": 3.63}, "method": "Learned potentials made this structure. NEP89 quenched the two films, and PET-MAD relaxed them, and then, with every mass set to 25 u, melted the middle of the stack at 5000 K, held it at 3200 K for 4.5 ps, cooled it to 1400 K in 9 ps and then to 100 K, and relaxed it. r²SCAN at 500 eV (PAW, Γ point, dipole correction) then relaxed it for up to 12 steps, towards 0.12 eV/Å. Atoms tagged 0 stayed where the potentials put them, and those tagged 2 moved as one body. The undoped stacks' and crystalline oxides' values were calculated beforehand in the DFT code, with the same PAW files. A threshold shift is the vacuum step of a blank, which is the same stack with a layer of HfO₂, less this stack's.", "check_against_measurements": "This method missed its check: for six elements, differences between mean shifts were 0.32 V off, where 0.25 was allowed and predicting no change gives 0.44. That supports a large change's direction, and not its size. The other quantities are unchecked. No measured shift was compared for B. No measured shift was compared for Ca.", "limits": "There is no silicon channel, gate metal or fixed charge, and the layer was put at the interface by hand. The potentials have no explicit long-range electrostatics. PET-MAD's energies favour large dipoles more than r²SCAN's do, so it probably exaggerates differences between layers. The slab's free faces can set its gap. The melt's height is fixed by an assumed volume for each oxide, which the added thickness mostly repeats.", "note": "This is one small glass. Its step scatters from glass to glass by 0.6 to 1.2 V, depending on the layer, so only the mean of many is a prediction. A state's shares are as the DFT code divides it among the atoms, and another division would give other shares.", "zero_of_the_shifts": "The blank only adds HfO₂ to HfO₂, which should shift nothing, yet its vacuum step lies 0.26 ± 0.05 V from that of the stack with no layer, for an unknown cause. So the zero of these shifts is unsure by about that much, and those from the blank were mostly more negative than the measured ones.", "threshold_shift_of_all_cells_V": {"mean": -0.657, "standard_error": 0.076, "cells": 128, "mean_from_the_stack_with_no_layer": -0.392}, "r2SCAN": {"vacuum_step_hafnia_less_silica_eV": -0.025, "slab_gap_eV": 3.95, "highest_filled_state_shares": {"O": 0.94, "Si": 0.04, "Hf": 0.01, "B": 0.01, "Ca": 0.01}, "lowest_empty_state_shares": {"O": 0.69, "Si": 0.21, "Hf": 0.03, "B": 0.01, "Ca": 0.06}, "threshold_shift_V": -1.265, "largest_force_left_eV_per_angstrom": 0.099, "dopants": {"B": {"effective_coordination_number": 2.97, "oxygen_bond_angstrom": 1.371, "share_of_its_oxygens_on_Si": 0.3, "share_of_its_oxygens_on_Hf": 0.4}, "Ca": {"effective_coordination_number": 4.6, "oxygen_bond_angstrom": 2.357, "share_of_its_oxygens_on_Si": 0.33, "share_of_its_oxygens_on_Hf": 0.56}}, "Si_O_Si_bridges": 42, "oxygens_on_one_Si": 12, "O_O_bonds": 0}, "structure_from_the_learned_potentials": {"cell_angstrom": [10.5, 10.5, 29.0], "elements": "O Si O Si O O O Si Si Si Si O O O O O O O Si O O O O O O O O Si Si O O O Si Si Si Si O O O O O Si O Si Si O O Si O O O Si Si Si O O Si O O O O O O O O O O Si Si O O Si O O O Hf Hf O O O O Hf Hf O O Hf O O O Hf Hf O Hf O O O O O O Hf Hf Hf O Hf Hf O O O O O O O O O Hf Hf Hf O O O O Hf Hf O O O Hf O O Hf O Hf Hf O Hf O O O O Hf O O O O O B Ca O B O O O O Ca O Ca O O B Ca B O", "tags": "000111001000100001110011001000101100001100001110000111111100111110111110122111221122221221111121112222111211111111122221222222111121212122122222111111111111111111", "positions_angstrom": [[5.39, 8.342, 5.961], [2.246, 3.444, 6.045], [2.34, 6.485, 8.029], [3.444, 9.079, 10.837], [8.728, 4.188, 11.05], [4.599, 1.595, 12.615], [1.194, 2.421, 5.327], [0.856, 8.887, 6.543], [8.916, 3.736, 9.512], [4.861, 2.137, 6.659], [2.404, 6.354, 6.4], [0.125, 1.775, 7.652], [10.379, 0.209, 10.156], [1.341, 10.381, 6.106], [5.27, 7.155, 8.277], [6.27, 3.005, 6.671], [5.158, 4.375, 8.52], [5.736, 2.789, 10.6], [1.376, 0.617, 10.65], [3.464, 9.375, 12.397], [3.773, 2.955, 5.752], [7.704, 4.504, 8.555], [6.876, 0.603, 13.681], [3.517, 3.455, 10.455], [3.962, 6.274, 6.031], [1.108, 8.76, 8.141], [2.702, 7.703, 10.233], [6.443, 4.4, 7.524], [5.823, 9.786, 6.575], [7.312, 9.922, 5.986], [7.808, 10.437, 10.617], [1.628, 7.661, 5.805], [9.403, 4.526, 12.499], [7.169, 4.147, 14.848], [0.986, 2.712, 8.632], [5.941, 8.342, 9.132], [6.418, 5.698, 6.532], [5.719, 9.681, 8.203], [2.6, 10.198, 10.044], [2.373, 5.972, 12.855], [4.353, 1.982, 8.211], [0.433, 1.247, 6.149], [5.031, 0.62, 6.101], [8.786, 10.09, 6.538], [7.431, 9.94, 14.704], [4.964, 8.668, 10.394], [9.34, 8.51, 11.367], [1.553, 7.498, 9.042], [9.752, 8.802, 6.275], [9.444, 0.815, 5.687], [1.853, 4.984, 5.71], [4.522, 2.955, 11.733], [10.361, 7.31, 11.53], [7.822, 8.887, 11.092], [8.794, 9.271, 14.311], [1.546, 0.766, 12.211], [5.583, 1.491, 14.028], [4.097, 4.11, 12.767], [0.121, 3.906, 9.28], [8.699, 10.322, 8.154], [7.369, 8.011, 9.752], [8.363, 4.226, 13.695], [6.579, 5.631, 14.913], [0.357, 6.906, 10.009], [1.656, 1.971, 9.842], [2.088, 3.343, 7.644], [9.565, 6.181, 12.422], [8.906, 0.562, 9.583], [4.669, 3.084, 9.349], [8.614, 2.147, 9.419], [6.068, 2.993, 14.406], [5.295, 6.881, 6.675], [9.143, 4.335, 19.074], [7.817, 0.538, 23.669], [7.489, 9.288, 21.855], [4.843, 5.809, 19.283], [7.126, 0.515, 18.084], [5.942, 9.176, 17.988], [10.258, 0.543, 23.618], [4.96, 9.294, 21.659], [5.939, 2.255, 17.969], [2.366, 4.438, 17.514], [1.127, 4.038, 22.144], [2.566, 4.037, 23.671], [5.008, 7.542, 23.617], [8.963, 5.788, 23.244], [6.086, 0.545, 20.013], [7.817, 4.038, 23.673], [2.24, 2.288, 21.856], [10.37, 2.5, 19.363], [7.434, 7.734, 18.383], [2.474, 4.682, 15.495], [7.404, 3.815, 18.242], [3.638, 0.482, 19.042], [2.567, 0.537, 23.67], [9.026, 7.276, 19.482], [8.319, 9.636, 18.97], [0.22, 9.205, 17.596], [7.489, 2.289, 21.857], [3.712, 5.787, 23.245], [3.712, 9.286, 23.244], [6.377, 4.039, 22.145], [4.018, 5.667, 17.445], [10.476, 5.843, 19.542], [10.155, 9.145, 19.578], [2.239, 9.288, 21.856], [6.126, 3.97, 19.966], [6.211, 7.582, 20.049], [0.944, 7.626, 20.074], [1.2, 2.616, 17.841], [7.388, 0.115, 16.182], [8.536, 1.944, 18.586], [1.043, 5.759, 17.892], [6.288, 8.644, 14.576], [4.708, 2.216, 19.557], [1.126, 0.538, 22.145], [8.963, 2.288, 23.246], [10.258, 4.043, 23.614], [10.212, 2.295, 21.66], [3.617, 3.877, 19.157], [7.818, 7.538, 23.67], [1.127, 7.538, 22.142], [8.962, 9.288, 23.245], [2.567, 7.536, 23.668], [10.211, 9.297, 21.658], [10.211, 5.797, 21.659], [4.699, 9.231, 19.568], [4.513, 0.69, 14.907], [0.564, 0.536, 19.793], [2.833, 0.35, 13.752], [2.239, 5.787, 21.856], [2.156, 3.969, 13.714], [6.377, 7.538, 22.144], [3.766, 7.536, 19.388], [6.376, 0.537, 22.144], [7.776, 3.761, 16.293], [7.49, 5.787, 21.858], [10.258, 7.543, 23.615], [6.647, 5.832, 18.15], [3.712, 2.287, 23.246], [4.962, 2.294, 21.662], [5.007, 4.042, 23.617], [5.008, 0.54, 23.616], [4.961, 5.797, 21.66], [2.361, 7.676, 14.474], [1.92, 7.161, 13.268], [1.86, 0.444, 17.528], [1.006, 7.879, 12.534], [1.512, 8.552, 15.158], [0.955, 4.071, 20.102], [5.069, 7.168, 13.132], [1.902, 9.842, 15.316], [6.901, 8.447, 12.309], [4.119, 6.093, 11.483], [8.856, 7.804, 16.807], [4.444, 6.298, 15.258], [0.352, 7.974, 15.593], [0.343, 3.928, 12.84], [5.996, 8.102, 13.315], [8.463, 7.14, 14.581], [10.099, 8.374, 16.691], [2.276, 2.151, 14.328]]}, "structure_after_r2SCAN": {"cell_angstrom": [10.5, 10.5, 29.0], "elements": "O Si O Si O O O Si Si Si Si O O O O O O O Si O O O O O O O O Si Si O O O Si Si Si Si O O O O O Si O Si Si O O Si O O O Si Si Si O O Si O O O O O O O O O O Si Si O O Si O O O Hf Hf O O O O Hf Hf O O Hf O O O Hf Hf O Hf O O O O O O Hf Hf Hf O Hf Hf O O O O O O O O O Hf Hf Hf O O O O Hf Hf O O O Hf O O Hf O Hf Hf O Hf O O O O Hf O O O O O B Ca O B O O O O Ca O Ca O O B Ca B O", "tags": "000111001000100001110011001000101100001100001110000111111100111110111110122111221122221221111121112222111211111111122221222222111121212122122222111111111111111111", "positions_angstrom": [[5.39, 8.342, 5.961], [2.246, 3.444, 6.045], [2.34, 6.485, 8.029], [3.454, 9.078, 10.815], [8.712, 4.202, 11.009], [4.627, 1.52, 12.501], [1.194, 2.421, 5.327], [0.856, 8.887, 6.543], [8.918, 3.727, 9.491], [4.861, 2.137, 6.659], [2.404, 6.354, 6.4], [0.125, 1.775, 7.652], [10.387, 0.198, 10.123], [1.341, 10.381, 6.106], [5.27, 7.155, 8.277], [6.27, 3.005, 6.671], [5.158, 4.375, 8.52], [5.794, 2.804, 10.566], [1.375, 0.604, 10.635], [3.476, 9.334, 12.375], [3.773, 2.955, 5.752], [7.704, 4.504, 8.555], [6.874, 0.427, 13.483], [3.55, 3.416, 10.461], [3.962, 6.274, 6.031], [1.108, 8.76, 8.141], [2.716, 7.711, 10.202], [6.443, 4.4, 7.524], [5.823, 9.786, 6.575], [7.312, 9.922, 5.986], [7.823, 10.408, 10.619], [1.628, 7.661, 5.805], [9.451, 4.473, 12.432], [7.192, 4.044, 14.72], [0.986, 2.712, 8.632], [5.941, 8.342, 9.132], [6.418, 5.698, 6.532], [5.719, 9.681, 8.203], [2.614, 10.205, 10.026], [2.367, 5.907, 12.71], [4.353, 1.982, 8.211], [0.433, 1.247, 6.149], [5.031, 0.62, 6.101], [8.786, 10.09, 6.538], [7.458, 9.819, 14.556], [4.974, 8.677, 10.382], [9.365, 8.461, 11.303], [1.553, 7.498, 9.042], [9.752, 8.802, 6.275], [9.444, 0.815, 5.687], [1.853, 4.984, 5.71], [4.591, 2.931, 11.719], [10.388, 7.274, 11.502], [7.847, 8.846, 11.058], [8.807, 9.137, 14.142], [1.513, 0.683, 12.199], [5.627, 1.354, 13.891], [4.172, 4.081, 12.753], [0.121, 3.906, 9.28], [8.699, 10.322, 8.154], [7.39, 8.011, 9.69], [8.432, 4.164, 13.627], [6.559, 5.509, 14.74], [0.377, 6.863, 9.983], [1.651, 1.975, 9.848], [2.088, 3.343, 7.644], [9.632, 6.128, 12.39], [8.908, 0.551, 9.584], [4.695, 3.075, 9.347], [8.614, 2.136, 9.409], [6.162, 2.841, 14.248], [5.295, 6.881, 6.675], [9.097, 4.286, 18.935], [7.783, 0.515, 23.467], [7.455, 9.265, 21.654], [4.811, 5.779, 19.114], [7.1, 0.482, 17.893], [5.905, 9.147, 17.782], [10.224, 0.52, 23.416], [4.926, 9.271, 21.458], [5.911, 2.221, 17.775], [2.296, 4.399, 17.399], [1.092, 4.014, 21.943], [2.532, 4.013, 23.469], [4.973, 7.519, 23.416], [8.929, 5.765, 23.043], [6.06, 0.516, 19.809], [7.783, 4.014, 23.471], [2.206, 2.264, 21.655], [10.323, 2.476, 19.188], [7.385, 7.698, 18.201], [2.436, 4.629, 15.37], [7.371, 3.776, 18.093], [3.605, 0.454, 18.862], [2.533, 0.514, 23.469], [8.968, 7.242, 19.308], [8.273, 9.591, 18.772], [0.173, 9.127, 17.425], [7.455, 2.266, 21.656], [3.677, 5.764, 23.044], [3.678, 9.263, 23.043], [6.342, 4.016, 21.944], [3.945, 5.628, 17.296], [10.424, 5.816, 19.35], [10.097, 9.099, 19.401], [2.205, 9.265, 21.654], [6.094, 3.937, 19.777], [6.171, 7.555, 19.849], [0.899, 7.588, 19.866], [1.152, 2.571, 17.66], [7.423, 0.055, 15.994], [8.505, 1.903, 18.404], [0.938, 5.713, 17.663], [6.31, 8.522, 14.481], [4.678, 2.177, 19.367], [1.092, 0.515, 21.943], [8.929, 2.265, 23.044], [10.224, 4.02, 23.413], [10.178, 2.272, 21.459], [3.587, 3.839, 19.004], [7.784, 7.514, 23.468], [1.093, 7.515, 21.941], [8.928, 9.264, 23.043], [2.533, 7.513, 23.467], [10.177, 9.274, 21.457], [10.176, 5.774, 21.458], [4.666, 9.199, 19.373], [4.553, 0.59, 14.797], [0.519, 0.5, 19.578], [2.828, 0.276, 13.72], [2.205, 5.763, 21.654], [2.184, 3.91, 13.612], [6.342, 7.515, 21.943], [3.733, 7.51, 19.207], [6.342, 0.514, 21.942], [7.804, 3.695, 16.16], [7.455, 5.764, 21.657], [10.224, 7.52, 23.414], [6.596, 5.793, 17.946], [3.678, 2.264, 23.045], [4.928, 2.27, 21.46], [4.973, 4.019, 23.416], [4.974, 0.516, 23.415], [4.926, 5.773, 21.459], [2.388, 7.565, 14.397], [1.946, 7.088, 13.182], [1.786, 0.398, 17.429], [1.044, 7.855, 12.477], [1.517, 8.438, 15.061], [0.941, 4.057, 19.881], [5.039, 7.096, 13.025], [1.894, 9.733, 15.231], [6.913, 8.308, 12.218], [4.134, 6.022, 11.368], [8.83, 7.716, 16.637], [4.454, 6.213, 15.155], [0.349, 7.856, 15.452], [0.382, 3.837, 12.712], [5.999, 7.99, 13.226], [8.469, 7.0, 14.475], [10.075, 8.279, 16.53], [2.342, 2.106, 14.233]]}, "run_times": ["melt and quench of 2 cells with the learned potential PET-MAD, 64 runs (162 atoms): 2,116 to 6,489 s each on 4 vCPUs (AMD EPYC, Intel Xeon).", "r²SCAN relaxation, 128 runs (162 atoms): 113 to 1,052 s each on 16 vCPUs (AMD EPYC, Intel Xeon).", "HSE06 single point, 4 runs (162 atoms): 430 to 796 s each on 16 vCPUs (AMD EPYC, Intel Xeon)."]}